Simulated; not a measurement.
{"formula": "KC3O4N3", "space_group": "C2/m", "property": "point defect", "of": {"defect": "S on O's site", "site": ["O", "8j", 0.1917, 0.2518, 0.6901]}, "method": {"name": "HSE06 supercell at one k-point, with the atoms held where r²SCAN left them after a search in PBEsol, and corrected for its size", "program": "VASP 6.6.1, with our DFT code for the band gap and the permittivities, and pydefect 0.10.1 for the correction"}, "notes": ["An electron that might trap itself beside it wasn't sought. Only the nearest neighbours are listed, so longer bonds may be left out.", "The remaining notes are on the crystal's structure and ground state.", "The gap in r²SCAN is typically 20 to 30% too narrow, by our tests."], "caution": "Some of these results are doubtful; see the notes after them.", "values": {"host_band_gap_eV": 1.61, "stable_charges": [0], "further_charges_may_be_stable": true, "transition_levels": []}, "structure": {"cell": {"a": 11.751, "b": 9.658, "c": 5.267, "beta": 112.05}, "sites": [["K", "4i", 0.1654, 0, 0.3703], ["C", "4g", 0, 0.4262, 0], ["C", "8j", 0.081, 0.3893, 0.8661], ["O", "8j", 0.0534, 0.1553, 0.8117], ["O", "8j", 0.1917, 0.2518, 0.6901], ["N", "4i", 0.3708, 0, 0.2082], ["N", "8j", 0.1105, 0.2586, 0.7871]], "relaxed_in": "r²SCAN", "starting_structure": "a measured one from the Crystallography Open Database"}, "ground_state": {"method": "r²SCAN", "program": "our DFT code", "energy_above_hull_meV_per_atom": 700, "magnetic_order": "none"}, "notes_on_the_results": {"notes": ["Charges from +2 to −2 were calculated, in a supercell of 66 atoms whose images lie 9.7 Å apart. There, at one mean-value k-point, away from Γ, VASP relaxed 16 defect structures with PBEsol, and then, with r²SCAN, the best at each charge that the defect held. A relaxation stops, often at its first step in the second functional, once it is predicted to gain under 4 meV more in the first or 8 meV in the second, and that gain is counted. One that runs out of steps may have up to 50 meV left. The size correction (after Kumagai and Oba) uses a static permittivity of 4.1 to 9.9 by axis. Of two sites it is on the one that is lowest at a charge of 0, by 0.15 eV in PBEsol. Its other charges were started only there, and on another site its levels may differ.", "VASP then ran HSE06 on three of the defect's structures and on the perfect cell, with the atoms held. Those are the states that were stable in r²SCAN or might become so, and the hybrid hasn't tested any other charge. The valence-band top is the perfect cell's highest level, moved by r²SCAN's step from its k-point to the true top, and the gap of 1.6 eV is HSE06's by our DFT code.", "The study in r²SCAN has these doubts. At a charge of +1 no opposite charge draws the hole, and the perfect crystal may trap one about as deeply, as it did in about half of our other such cases. So that charge's energy and levels aren't settled. Whether a charge more positive than 0 is stable isn't known, since that turns on an energy that this method can't give. The hybrid ran only on its structures, so a level beside a charge of +1 isn't settled here either.", "The defect is neutral at every Fermi level, with no level found in the gap. No positive state was found to be stable in the gap (though the crossing (+1/0) lies only 0.48 eV inside the valence band). No negative state was found to be stable in the gap (though the crossing (0/−1) lies only 0.19 eV inside the conduction band).", "Counting from the valence-band top, the study from r²SCAN's energies, in the same gap, has (+1/0) at 0.26 eV. That study's energy at a charge of +1 isn't plain r²SCAN's, whose self-interaction tends to spread a carrier. The trapped hole's energy is taken from its orbital, as calculated in the same structure without that carrier. Not all of that study's levels are settled.", "At a charge of 0, it has 1 N at 1.65 Å, where O had 1 N at 1.24 Å, and lies 0.3 Å off the site.", "At a charge of +1, HSE06 leaves a force of 0.9 eV/Å, net of any in the perfect cell, on an atom of a localised state that misses being stable by 0.48 eV, so that state might gain up to some tenths of an eV by relaxing."], "on_the_method": {"known_error": "This sort of defect wasn't checked systematically, but donors' levels deeper than 0.1 eV were 0.3 eV from measured ones on average, and anion vacancies' 0.5 eV."}}, "run_times": {"this_property": ["Our DFT code, r²SCAN single point (22 atoms, 36 k-points): 13 s on 4 vCPUs (Intel Xeon).", "Our DFT code, HSE06 single point with band energies (22 atoms, 75 k-points, bands at 4 k-points): 3.3 min on 16 vCPUs (AMD EPYC).", "Our DFT code, r²SCAN single point with band energies (22 atoms, 75 k-points, bands at 4 k-points): 16 s on 4 vCPUs (Intel Xeon).", "Our DFT code, r²SCAN DFPT Γ-point phonons, permittivity and Born charges with their ground state (22 atoms, 90 k-points, further k-points of its own for the field's response): 1.7 min on 16 vCPUs (AMD EPYC).", "pydefect, finite-size charge corrections, 21 runs: 2 to 4 s each on 4 vCPUs, summing to 57 s.", "Its runs, timed or not, include those on the perfect crystal, and the semilocal search for the defect's structures."]}}